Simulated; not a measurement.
{"formula": "MnNi14Sb", "space_group": "P4/mmm", "property": "orbital make-up of the electronic states", "method": {"name": "r²SCAN, with Löwdin's projections of the states", "program": "our DFT code", "known_error": "In our tests on 61 crystals, our DFT code and VASP agreed within 0.05 eV on a centre and 1 point on a share nine times in ten, but another choice of orbitals often changes a share by 10 to 60% of itself, and typically moves a centre by 0.1 eV, or by 0.3 for an early metal's d and 0.7 for a metal's p."}, "notes": ["Our DFT code projects the states on free atoms' orbitals, made orthogonal by Löwdin's method, and our own script averages over energy, so counts and shares are approximate.", "A shell's centre is the mean energy of the middle 80% of its filled states, over all its element's atoms, and its marks are the means around their 10% and 90% points. Its count includes its share of the bonds, so a formally empty shell has one too.", "Energies are from the Fermi level, and states are counted down to −12 eV, or −17 for Sb 5s and Sb 5p. A shell may have gaps between its marks, so its centre is a mean and needn't be a level. Weight in a distant band can pull a mark far out, and the centre too.", "Densities of states are of both spins, and are converged to about 5%, except beside narrow peaks and in dips. Those at the Fermi level are averaged over about 0.1 eV, so beside a steep edge they take in its tail.", "The rest of the states lies in shells that aren't named, such as most elements' outer s, or in no orbital, as between the atoms. Most metals' empty p shells aren't projected on, so their neighbours' counts and shares take in part of that weight.", "These states are calculated without spin–orbit coupling, which would split Sb 5p.", "The remaining notes are on the crystal's structure and ground state.", "r²SCAN can give a metal moments that are too large, or that the real one lacks, and can choose the wrong order."], "values": {"filled_shells": {"Mn 3d": {"electrons_per_atom": 5.6, "centre_eV": -2.81, "lower_mark_eV": -4.7, "upper_mark_eV": -1.0}, "Ni 3d": {"electrons_per_atom": 8.8, "centre_eV": -2.26, "lower_mark_eV": -4.2, "upper_mark_eV": -0.8}, "Sb 5s": {"electrons_per_atom": 1.6, "centre_eV": -11.33, "lower_mark_eV": -12.4, "upper_mark_eV": -4.7}, "Sb 5p": {"electrons_per_atom": 3.7, "centre_eV": -5.63, "lower_mark_eV": -7.7, "upper_mark_eV": -2.1}}, "states_at_the_fermi_level_per_eV_per_atom": 1.18, "mean_states_per_eV_per_atom_in_ranges_from_the_fermi_level": {"−1.5 to 0 eV": 1.72, "−0.3 to 0 eV": 1.01, "0 to 0.3 eV": 1.14, "0 to 1.5 eV": 0.57}, "shares_at_the_fermi_level_percent": {"Ni 3d": 90, "Mn 3d": 2, "Sb 5p": 1, "the rest": 7}, "states_at_the_fermi_level_per_eV_per_atom_of_its_element": {"Mn 3d": 0.3, "Ni 3d": 1.21, "Sb 5s": 0.064, "Sb 5p": 0.22}}, "structure": {"cell": {"a": 5.031, "c": 7.102}, "sites": [["Mn", "1a", 0, 0, 0], ["Ni", "1b", 0, 0, 0.5], ["Ni", "1d", 0.5, 0.5, 0.5], ["Ni", "2e", 0, 0.5, 0.5], ["Ni", "2f", 0, 0.5, 0], ["Ni", "8r", 0.2465, 0.2465, 0.2619], ["Sb", "1c", 0.5, 0.5, 0]], "relaxed_in": "r²SCAN", "starting_structure": "a calculated one from the Alexandria database"}, "ground_state": {"method": "r²SCAN", "program": "our DFT code", "energy_above_hull_meV_per_atom": 42, "magnetic_order": "ferromagnetic"}, "notes_on_the_results": {"notes": ["Within 1.5 eV of the Fermi level the density of states, per eV and atom and averaged over about 0.1 eV, is highest (3.21) at −1.10 eV. Within 1.5 eV of the Fermi level it is lowest (0.28) at +1.25 eV."]}, "run_times": {"this_property": ["Our DFT code, r²SCAN single point with density of states (16 atoms, 245 k-points, 1,690-point k-mesh for the density of states, spin-polarised): 59 s on 16 vCPUs (AMD EPYC)."]}}